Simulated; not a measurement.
{"formula": "C8H8O4Zn", "space_group": "P-1", "property": "effective masses", "method": {"name": "r²SCAN+rVV10 without spin–orbit coupling or phonons, as the bare bands' conductivity masses, averaged over each edge's carriers at 300 K", "program": "The DFT code and BoltzTraP2 26.3.1", "known_error": "We have no test on bands as narrow as its holes', whose masses depend strongly on the functional, and whose real carriers often hop as small polarons, while in our tests the electrons' masses of 12 semiconductors were 8% off HSE06's."}, "notes": ["A carrier's mass is the harmonic mean over directions.", "The distance to the next band is the least at one k-point, among the states within 0.1 eV of the edge.", "Values are capped at 50 mₑ. A heavier mass is only rough, and the interpolation's noise can make it far too light.", "Coordinates of k are in the reciprocal axes of the conventional cell.", "The remaining notes are on the crystal's structure and ground state.", "The gap in r²SCAN+rVV10 is typically 20 to 30% too narrow, by our tests."], "values": {"electron_mass_mₑ": 1.7, "electron_masses_by_direction_mₑ": {"at 7° from [110]": 1.1, "at 24° from [1−10]": 1.5, "at 2° from the normal to the ab plane": 5.7}, "electron_mass_within_layers_mₑ": 1.3, "electron_density_of_states_mass_mₑ": 1.7, "effective_density_of_conduction_states_at_300_K_per_cm3": 5.5e+19, "conduction_bottom_at": "zone-boundary point k = (0, 0.5, −0.5)", "distance_to_the_next_conduction_band_eV": 0.39, "hole_mass_mₑ": 8.1, "hole_masses_by_direction_mₑ": {"along b": 2.9, "at 4° from a": 37, "at 2° from the normal to the ab plane": "over 50"}, "hole_mass_within_layers_mₑ": 5.5, "hole_density_of_states_mass_mₑ": 8.4, "effective_density_of_valence_states_at_300_K_per_cm3": 6.1e+20, "valence_top_at": "zone-boundary point k = (0, 0.5, −0.5)", "distance_to_the_next_valence_band_eV": 0.12}, "structure": {"cell": {"a": 4.835, "b": 6.562, "c": 12.778, "alpha": 98.78, "beta": 101, "gamma": 94}, "sites": [["Zn", "2i", 0.2371, 0.3123, 0.4198], ["H", "2i", 0.0391, 0.103, 0.6959], ["H", "2i", 0.0447, 0.8905, 0.8324], ["H", "2i", 0.1097, 0.1598, 0.9972], ["H", "2i", 0.1678, 0.5103, 0.7668], ["H", "2i", 0.1996, 0.5136, 0.9742], ["H", "2i", 0.4127, 0.9384, 0.8785], ["H", "2i", 0.3402, 0.7543, 0.2013], ["H", "2i", 0.5084, 0.5789, 0.8474], ["C", "2i", 0.184, 0.1924, 0.9257], ["C", "2i", 0.2234, 0.0101, 0.8455], ["C", "2i", 0.2341, 0.3887, 0.9132], ["C", "2i", 0.2489, 0.0736, 0.7364], ["C", "2i", 0.3395, 0.4512, 0.8192], ["C", "2i", 0.3469, 0.8969, 0.6665], ["C", "2i", 0.4516, 0.27, 0.7541], ["C", "2i", 0.4895, 0.3348, 0.6489], ["O", "2i", 0.1786, 0.7427, 0.6155], ["O", "2i", 0.2954, 0.2711, 0.567], ["O", "2i", 0.2929, 0.5448, 0.3482], ["O", "2i", 0.3914, 0.0918, 0.3346]], "relaxed_in": "r²SCAN+rVV10", "starting_structure": "a measured one from the Crystallography Open Database"}, "ground_state": {"method": "r²SCAN+rVV10", "program": "dft", "energy_above_hull_meV_per_atom": 151, "magnetic_order": "none"}, "notes_on_the_results": {"notes": ["Holes, whose edge lies at the zone-boundary point k = (0, 0.5, −0.5): 2.94 mₑ along b, 36.8 at 4° from a and 450 at 2° from the normal to the ab plane, with a harmonic mean of 8.13. Within the layers the mass runs from 2.94 mₑ along b to 36.8 at 3° from a, with a harmonic mean of 5.45. Their density-of-states mass, with all bands and valleys, is 8.40 mₑ. At the edge's own wavevector, the next band lies 0.22 eV lower. Among the states within 0.1 eV of the edge, that vertical distance falls to about 0.12 eV.", "The remaining notes are on the crystal's structure and ground state.", "Its volume ends 7% smaller than in the measured structure from which it began. The calculation leaves out thermal and zero-point expansion."]}, "run_times": {"this_property": ["r²SCAN+rVV10 single point with band energies, 5 runs (42 atoms, 30 k-points): from 17 s (bands at 82 k-points) to 32 s (bands at 320 k-points) on 16 vCPUs (AMD EPYC), summing to 2.2 min.", "BoltzTraP2, band interpolation and Boltzmann transport (42 atoms, 5 bands, 506 irreducible k-points): 5 s on 4 vCPUs (AMD EPYC).", "Together these used 35 vCPU-minutes."]}}